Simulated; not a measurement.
{"formula": "BaMg5As4", "space_group": "P-3m1", "property": "point defect", "of": {"defect": "Se on As's site", "site": ["As", "2d", "1/3", "2/3", 0.8507]}, "method": {"name": "r²SCAN supercell at one k-point, searched from several starting structures in PBEsol, corrected for its size, and set against HSE06's band edges", "program": "VASP 6.6.1, with our DFT code for the band edges and the permittivity, and pydefect 0.10.1 for the correction"}, "notes": ["Charges from +1 to −1 were calculated, in a supercell of 70 atoms whose images lie 11.6 Å apart. There, at one mean-value k-point, away from Γ, VASP relaxed eleven defect structures with PBEsol, and then, with r²SCAN, the best at each charge that the defect held. A relaxation stops, often at its first step in the second functional, once it is predicted to gain under 4 meV more in the first or 8 meV in the second, and that gain is counted. One that runs out of steps may have up to 50 meV left. The size correction (after Kumagai and Oba) uses a static permittivity of 19.5 to 19.7 by axis. Of two sites it is on the one that is lowest at a charge of +1, by 0.08 eV in PBEsol. Its other charges were started only there, and on another site its levels may differ.", "Only the nearest neighbours are listed, so longer bonds may be left out.", "The remaining notes are on the crystal's structure and ground state.", "The gap in r²SCAN is typically 20 to 30% too narrow, by our tests."], "caution": "Some of these results are doubtful; see the notes after them.", "structure": {"cell": {"a": 4.373, "c": 14.499}, "sites": [["Ba", "1a", 0, 0, 0], ["Mg", "1b", 0, 0, 0.5], ["Mg", "2d", "1/3", "2/3", 0.2051], ["Mg", "2d", "1/3", "2/3", 0.6627], ["As", "2d", "1/3", "2/3", 0.3931], ["As", "2d", "1/3", "2/3", 0.8507]], "relaxed_in": "r²SCAN", "starting_structure": "a calculated one, made by putting other elements into a structure from the Materials Project or the Crystallography Open Database and relaxing it with the learned potential PET-OMat"}, "values": {"host_band_gap_eV": 1.38, "stable_charges": [1, 0], "transition_levels": [{"charges": "+1/0", "above_valence_band_eV": 1.37, "below_conduction_band_eV": 0.02, "kind": "shallow donor"}], "formation_energy_with_fermi_level_at_valence_band_top_eV": {"+1": -0.83, "0": 0.54}, "formation_energy_with_fermi_level_in_mid_gap_eV": -0.14, "growth_for_these_energies": {"favours_the_defect": "most", "chemical_potentials_from_elements_at_0_K_eV": {"Se": -2.98, "As": -1.98}, "in_equilibrium_with": ["the phases into which the crystal would decompose, in its place", "elemental Mg", "solid Mg₃As₂ from the Materials Project", "solid BaMg₂As₂ from the Materials Project", "solid BaSe from the Materials Project"]}}, "ground_state": {"method": "r²SCAN", "program": "our DFT code", "energy_above_hull_meV_per_atom": 27, "magnetic_order": "none"}, "notes_on_the_results": {"notes": ["Aligned by the mean electrostatic potential, HSE06's valence-band top lies 0.22 eV below r²SCAN's, and its conduction-band bottom 0.05 eV above r²SCAN's, whose gap is 1.12 eV with the supercell's settings. Unless it is said below, a deep level stays put while those edges move, so its depth changes by that edge's shift.", "The level (+1/0) is shallow: no deeper state of its electron was found by a search that began in PBEsol, and a hydrogen-like model with a calculated band mass of 0.44 free-electron masses binds it by roughly 0.016 eV.", "At a charge of +1, it has 4 Mg at 2.70 to 2.80 Å and 3 Ba at 3.44 Å, where As had 4 Mg at 2.65 to 2.72 Å and 3 Ba at 3.33 Å.", "These energies put the crystal 27 meV per atom above its competing phases of other formulas, which is within the functional's error, so it is taken as level with them, which narrows the chemical potentials' range or fixes them.", "At a charge of −1 the extra electrons spread widely from each of the search's usual starting structures that settled in PBEsol, whose conduction band lies too low. So four distorted starting structures were relaxed again at a k-point where that band lies 0.54 eV higher. None gave a settled structure with those electrons localised in the gap. A DX centre isn't ruled out.", "With the Fermi level less than 0.83 eV above the valence-band top its energy is below zero, so it would form until it had pushed the Fermi level back."], "on_the_method": {"known_error": "Twenty donors' levels were 0.15 eV from measured ones on average, but the seven deeper than 0.1 eV were 0.4 off and the worst 1.4; formation energies were 0.5 eV off for Schottky and Frenkel pairs, nearly all in halides, and a like calculation of neutral oxygen vacancies was 0.8 eV off."}}, "run_times": {"this_property": ["Our DFT code, r²SCAN single point (10 atoms, 54 k-points): 6 s on 4 vCPUs (AMD EPYC).", "Our DFT code, HSE06 single point with band energies (10 atoms, 72 k-points, bands at 1 k-point): 47 s on 16 vCPUs (AMD EPYC).", "Our DFT code, r²SCAN single point with band energies (10 atoms, 98 k-points, bands at 4 k-points): 7 s on 4 vCPUs (AMD EPYC).", "Our DFT code, r²SCAN DFPT Γ-point phonons, permittivity and Born charges with their ground state (10 atoms, 72 k-points, 300-point k-mesh for the density and further k-points of its own for the field's response): 47 s on 16 vCPUs (AMD EPYC).", "pydefect, finite-size charge corrections, 10 runs: 2 to 3 s each on 4 vCPUs (Intel Xeon), summing to 22 s.", "Its runs, timed or not, include those on the perfect crystal, and any on an element, but not those behind its hull of competing phases."]}}